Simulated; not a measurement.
{"series": "On amorphous HfO₂ with 6.7 F per nm², HL hands one L to one Hf atom, and leaves with one of the surface's halogen atoms", "what_changes": "the ligand L", "about": "These values are gathered from the members' own records, and the series may have further members that aren't given here. A pair of members is compared in the methods that have both. The methods disagree on it if two put it in opposite orders, each by more than any stated margin, and it's otherwise too close to tell if one is within that margin. Signs are counted likewise. A percentage is null where the mean size is within the margin. Agreement between methods doesn't show that they're right.", "quantities": [{"quantity": "the barrier from the lowest earlier minimum on the surface to the saddle, in eV"}, {"quantity": "the largest rise on the whole way from the reactants to the products, any desorption included, in eV", "methods_and_checks": ["A model of a step in thermal atomic layer etching. Materials and reagents are varied systematically, so this pair needn't be a known or workable etch. A star marks what is bound to the surface. Each gas is the one written molecule, though some would condense or form dimers, as those of Al and Ga do strongly. Plane-wave PAW DFT on slabs in the DFT code, with no zero-point terms. A learned potential proposed the structures, r²SCAN+rVV10 converged them, and any other method is a single point on those. This sort missed our check against the temperatures at which chlorosilanes begin to exchange Cl for F on fluoride powders, which tests only an order. Over 14 cases, the path's highest point over the free reagent in r²SCAN+rVV10 put 16 of 22 like pairs (73%) in the measured order, where the mark was 75% and chance gives 50%. No other reagent or sort of surface was tested. Si(CH₃)₄, which doesn't react, lay above SiCl₄ on 5 of the 5 fluorides that have both values, where the mark was 5 of 6. No single step's measured barrier was found. RPBE has no dispersion term, so can put a state that dispersion binds, as it does a large adsorbed molecule, far too high. The methods' agreement is therefore also counted without it. A search with twice the effort and another seed led DFT to a highest saddle or a product over 0.1 eV lower in 8 of 28 repeated cases (by up to 1.19 eV), and to another sort of outcome in 3. On bare oxides alone, it found a lower one in 4 of 7. "], "members": [{"member": "Br", "note": "F* + HBr → Br* + HF. H goes to a bridging F that isn't bonded to that Hf atom. The path was followed only to where the leaving halogen is still bonded to the surface, so a saddle may follow, and the rise may be larger. The whole face can rebuild to a lower form. Its starting surface lies 0.2 eV above its lowest form. In r²SCAN+rVV10 it is the leaving molecule's desorption (with any later settling of the surface), after the exchange, from the most strongly bound state that a separate search found, into which no path was calculated. Along the path alone it's 0.80 eV. No saddle was found on its path. Its own record lists a doubt. ", "r²SCAN+rVV10": 1.07, "HSE06-D3(BJ)": 0.97, "rev-vdW-DF2": 0.91, "RPBE": 0.57, "ωB97M-V": 0.93}, {"member": "Cl", "note": "F* + HCl → Cl* + HF. H goes to a terminal F of the same Hf atom. In r²SCAN+rVV10 this path's own products lie 0.4 eV above the saddle. The whole face can rebuild to a lower form. Its starting surface lies 0.2 eV above its lowest form. In r²SCAN+rVV10 it is the leaving molecule's desorption (with any later settling of the surface), after the exchange, from the most strongly bound state that a separate search found, into which no path was calculated. Along the path alone it's 0.96 eV. Its own record lists a doubt. ", "r²SCAN+rVV10": 1.16, "HSE06-D3(BJ)": 1.07, "rev-vdW-DF2": 0.99, "RPBE": 0.64, "ωB97M-V": 1.03}, {"member": "HCOO", "note": "F* + HCOOH → HCOO* + HF. H goes to a bridging F of the same Hf atom. In r²SCAN+rVV10 this path's own products lie 0.3 eV above the saddle. In r²SCAN+rVV10 another proposed path, which wasn't followed, has a saddle 0.3 eV lower. The whole face can rebuild to a lower form. Its path ends far above the lowest product."}, {"member": "I", "note": "F* + HI → I* + HF. H goes to a bridging F that isn't bonded to that Hf atom. In r²SCAN+rVV10 this path's own products lie 0.2 eV above the saddle. Only a part of the step has a saddle, so this path may rise further. The whole face can rebuild to a lower form. Its starting surface lies 0.2 eV above its lowest form. In r²SCAN+rVV10 it is the leaving molecule's desorption (with any later settling of the surface), after the exchange, from the most strongly bound state that a separate search found, into which no path was calculated. Along the path alone it's 0.89 eV. Its own record lists a doubt.", "r²SCAN+rVV10": 1.03, "HSE06-D3(BJ)": 0.94, "rev-vdW-DF2": 0.87, "RPBE": 0.54, "ωB97M-V": 0.9}, {"member": "acac", "note": "F* + Hacac → acac* + HF. acac is acetylacetonate. H goes to a bridging F of the same Hf atom. In r²SCAN+rVV10 this path's own products lie 0.8 eV above the saddle. No path was converged up to one of its minima, so a higher saddle may lie there. The whole face can rebuild to a lower form. Its path ends far above the lowest product."}, {"member": "hfac", "note": "F* + Hhfac → hfac* + HF. hfac is hexafluoroacetylacetonate. H goes to a terminal F of the same Hf atom. No path was converged up to one of its minima, so a higher saddle may lie there. In r²SCAN+rVV10 another proposed path, which wasn't followed, has a saddle 0.3 eV lower. The whole face can rebuild to a lower form. Its rise runs up to a product that has a lower form."}], "agreement": {"margin": 0.03, "all methods but RPBE": {"on_each_member's_sign": {"agree": 3, "disagree": 0}, "on_each_pair's_order": {"agree": 2, "disagree": 0, "too_close_to_tell": 1}}, "all methods": {"on_each_member's_sign": {"agree": 3, "disagree": 0}, "on_each_pair's_order": {"agree": 2, "disagree": 0, "too_close_to_tell": 1}}, "HSE06-D3(BJ) against r²SCAN+rVV10": {"on_each_member's_sign": {"agree": 3, "disagree": 0}, "on_each_pair's_order": {"agree": 2, "disagree": 0, "too_close_to_tell": 1}, "mean_difference": -0.0933, "mean_absolute_difference_as_percent_of_the_mean_size": 8.6, "mean_absolute_difference_in_changes_between_members_as_percent_of_their_mean_size": 7.7}, "rev-vdW-DF2 against r²SCAN+rVV10": {"on_each_member's_sign": {"agree": 3, "disagree": 0}, "on_each_pair's_order": {"agree": 3, "disagree": 0}, "mean_difference": -0.163, "mean_absolute_difference_as_percent_of_the_mean_size": 15.0, "mean_absolute_difference_in_changes_between_members_as_percent_of_their_mean_size": 7.7}, "ωB97M-V against r²SCAN+rVV10": {"on_each_member's_sign": {"agree": 3, "disagree": 0}, "on_each_pair's_order": {"agree": 2, "disagree": 0, "too_close_to_tell": 1}, "mean_difference": -0.133, "mean_absolute_difference_as_percent_of_the_mean_size": 12.3, "mean_absolute_difference_in_changes_between_members_as_percent_of_their_mean_size": 7.7}, "RPBE against r²SCAN+rVV10": {"on_each_member's_sign": {"agree": 3, "disagree": 0}, "on_each_pair's_order": {"agree": 2, "disagree": 0, "too_close_to_tell": 1}, "mean_difference": -0.503, "mean_absolute_difference_as_percent_of_the_mean_size": 46.3, "mean_absolute_difference_in_changes_between_members_as_percent_of_their_mean_size": 23.1}}}, {"quantity": "the saddle's energy from the gas, in eV"}, {"quantity": "the adsorption energy, in eV", "methods_and_checks": ["A model of a step in thermal atomic layer etching. Materials and reagents are varied systematically, so this pair needn't be a known or workable etch. A star marks what is bound to the surface. Each gas is the one written molecule, though some would condense or form dimers, as those of Al and Ga do strongly. Plane-wave PAW DFT on slabs in the DFT code, with no zero-point terms. A learned potential proposed the structures, r²SCAN+rVV10 converged them, and any other method is a single point on those. This sort missed our check against the temperatures at which chlorosilanes begin to exchange Cl for F on fluoride powders, which tests only an order. Over 14 cases, the path's highest point over the free reagent in r²SCAN+rVV10 put 16 of 22 like pairs (73%) in the measured order, where the mark was 75% and chance gives 50%. No other reagent or sort of surface was tested. Si(CH₃)₄, which doesn't react, lay above SiCl₄ on 5 of the 5 fluorides that have both values, where the mark was 5 of 6. No single step's measured barrier was found. RPBE has no dispersion term, so can put a state that dispersion binds, as it does a large adsorbed molecule, far too high. The methods' agreement is therefore also counted without it. A search with twice the effort and another seed led DFT to a highest saddle or a product over 0.1 eV lower in 8 of 28 repeated cases (by up to 1.19 eV), and to another sort of outcome in 3. On bare oxides alone, it found a lower one in 4 of 7. "], "members": [{"member": "Br", "note": "F* + HBr → Br* + HF. The whole face can rebuild to a lower form. Its starting surface lies 0.2 eV above its lowest form. Its own record lists a doubt.", "r²SCAN+rVV10": -0.64, "HSE06-D3(BJ)": -0.67, "rev-vdW-DF2": -0.49, "RPBE": -0.08, "ωB97M-V": -0.46}, {"member": "Cl", "note": "F* + HCl → Cl* + HF. The whole face can rebuild to a lower form. Its starting surface lies 0.2 eV above its lowest form. Its own record lists a doubt.", "r²SCAN+rVV10": -0.71, "HSE06-D3(BJ)": -0.7, "rev-vdW-DF2": -0.58, "RPBE": -0.18, "ωB97M-V": -0.56}, {"member": "HCOO", "note": "F* + HCOOH → HCOO* + HF. The whole face can rebuild to a lower form. Its starting surface lies 0.2 eV above its lowest form. Its own record lists a doubt.", "r²SCAN+rVV10": -1.5, "HSE06-D3(BJ)": -1.44, "rev-vdW-DF2": -1.29, "RPBE": -0.75, "ωB97M-V": -1.43}, {"member": "I", "note": "F* + HI → I* + HF. The whole face can rebuild to a lower form. Its starting surface lies 0.2 eV above its lowest form. Its own record lists a doubt.", "r²SCAN+rVV10": -0.61, "HSE06-D3(BJ)": -0.72, "rev-vdW-DF2": -0.5, "RPBE": 0.07, "ωB97M-V": -0.64}, {"member": "acac", "note": "F* + Hacac → acac* + HF. acac is acetylacetonate. The whole face can rebuild to a lower form. Its starting surface lies 0.2 eV above its lowest form. Its own record lists a doubt.", "r²SCAN+rVV10": -1.64, "HSE06-D3(BJ)": -1.62, "rev-vdW-DF2": -1.38, "RPBE": -0.56, "ωB97M-V": -1.63}, {"member": "hfac", "note": "F* + Hhfac → hfac* + HF. hfac is hexafluoroacetylacetonate. The whole face can rebuild to a lower form. Its starting surface lies 0.2 eV above its lowest form. Its own record lists a doubt.", "r²SCAN+rVV10": -1.42, "HSE06-D3(BJ)": -1.26, "rev-vdW-DF2": -1.06, "RPBE": 0.34, "ωB97M-V": -1.46}], "agreement": {"margin": 0.03, "all methods but RPBE": {"on_each_member's_sign": {"agree": 6, "disagree": 0}, "on_each_pair's_order": {"agree": 11, "disagree": 1, "too_close_to_tell": 3}}, "all methods": {"on_each_member's_sign": {"agree": 4, "disagree": 2}, "on_each_pair's_order": {"agree": 7, "disagree": 6, "too_close_to_tell": 2}}, "HSE06-D3(BJ) against r²SCAN+rVV10": {"on_each_member's_sign": {"agree": 6, "disagree": 0}, "on_each_pair's_order": {"agree": 12, "disagree": 0, "too_close_to_tell": 3}, "mean_difference": 0.0183, "mean_absolute_difference_as_percent_of_the_mean_size": 6.0, "mean_absolute_difference_in_changes_between_members_as_percent_of_their_mean_size": 19.3}, "rev-vdW-DF2 against r²SCAN+rVV10": {"on_each_member's_sign": {"agree": 6, "disagree": 0}, "on_each_pair's_order": {"agree": 14, "disagree": 0, "too_close_to_tell": 1}, "mean_difference": 0.203, "mean_absolute_difference_as_percent_of_the_mean_size": 18.7, "mean_absolute_difference_in_changes_between_members_as_percent_of_their_mean_size": 20.1}, "ωB97M-V against r²SCAN+rVV10": {"on_each_member's_sign": {"agree": 6, "disagree": 0}, "on_each_pair's_order": {"agree": 12, "disagree": 1, "too_close_to_tell": 2}, "mean_difference": 0.0567, "mean_absolute_difference_as_percent_of_the_mean_size": 7.4, "mean_absolute_difference_in_changes_between_members_as_percent_of_their_mean_size": 20.1}, "RPBE against r²SCAN+rVV10": {"on_each_member's_sign": {"agree": 4, "disagree": 2}, "on_each_pair's_order": {"agree": 10, "disagree": 4, "too_close_to_tell": 1}, "mean_difference": 0.893, "mean_absolute_difference_as_percent_of_the_mean_size": 82.2, "mean_absolute_difference_in_changes_between_members_as_percent_of_their_mean_size": 92.2}}}, {"quantity": "the reaction energy, in eV", "methods_and_checks": ["A model of a step in thermal atomic layer etching. Materials and reagents are varied systematically, so this pair needn't be a known or workable etch. A star marks what is bound to the surface. Each gas is the one written molecule, though some would condense or form dimers, as those of Al and Ga do strongly. Plane-wave PAW DFT on slabs in the DFT code, with no zero-point terms. A learned potential proposed the structures, r²SCAN+rVV10 converged them, and any other method is a single point on those. This sort missed our check against the temperatures at which chlorosilanes begin to exchange Cl for F on fluoride powders, which tests only an order. Over 14 cases, the path's highest point over the free reagent in r²SCAN+rVV10 put 16 of 22 like pairs (73%) in the measured order, where the mark was 75% and chance gives 50%. No other reagent or sort of surface was tested. Si(CH₃)₄, which doesn't react, lay above SiCl₄ on 5 of the 5 fluorides that have both values, where the mark was 5 of 6. No single step's measured barrier was found. RPBE has no dispersion term, so can put a state that dispersion binds, as it does a large adsorbed molecule, far too high. The methods' agreement is therefore also counted without it. A search with twice the effort and another seed led DFT to a highest saddle or a product over 0.1 eV lower in 8 of 28 repeated cases (by up to 1.19 eV), and to another sort of outcome in 3. On bare oxides alone, it found a lower one in 4 of 7. "], "members": [{"member": "Br", "note": "F* + HBr → Br* + HF. The whole face can rebuild to a lower form. The surfaces before and after are each in the lowest form that was found with the ligand on that atom, and not the path's own. Any moves count from a rebuilt surface, 0.21 eV below the prepared one in r²SCAN+rVV10, in which the Hf atom has 5 F and 1 O as neighbours. An O and an F beside that atom have traded sites. Its own record lists a doubt.", "r²SCAN+rVV10": 0.17, "rev-vdW-DF2": 0.16, "RPBE": 0.26, "HSE06-D3(BJ)": -0.06, "ωB97M-V": 0.15}, {"member": "Cl", "note": "F* + HCl → Cl* + HF. The whole face can rebuild to a lower form. The surfaces before and after are each in the lowest form that was found with the ligand on that atom, and not the path's own. Any moves count from a rebuilt surface, 0.21 eV below the prepared one in r²SCAN+rVV10, in which the Hf atom has 5 F and 1 O as neighbours. An O and an F beside that atom have traded sites. Its own record lists a doubt.", "r²SCAN+rVV10": 0.2, "rev-vdW-DF2": 0.18, "RPBE": 0.27, "HSE06-D3(BJ)": 0.03, "ωB97M-V": 0.18}, {"member": "HCOO", "note": "F* + HCOOH → HCOO* + HF. The whole face can rebuild to a lower form. The surfaces before and after are each in the lowest form that was found with the ligand on that atom, and not the path's own. In that form, 1 of the surface's own O has changed site. That state's energy includes this, on which the methods can differ much. Any moves count from a rebuilt surface, 0.21 eV below the prepared one in r²SCAN+rVV10, in which the Hf atom has 5 F and 1 O as neighbours. An O and an F beside that atom have traded sites. r²SCAN+rVV10 chose those forms, and in RPBE the path's own product is lower. Its own record lists a doubt.", "r²SCAN+rVV10": -0.21, "rev-vdW-DF2": 0.03, "RPBE": 0.94, "HSE06-D3(BJ)": -0.07, "ωB97M-V": -0.35}, {"member": "I", "note": "F* + HI → I* + HF. The whole face can rebuild to a lower form. The surfaces before and after are each in the lowest form that was found with the ligand on that atom, and not the path's own. Any moves count from a rebuilt surface, 0.21 eV below the prepared one in r²SCAN+rVV10, in which the Hf atom has 5 F and 1 O as neighbours. An O and an F beside that atom have traded sites. Its own record lists a doubt.", "r²SCAN+rVV10": 0.29, "rev-vdW-DF2": 0.28, "RPBE": 0.39, "HSE06-D3(BJ)": -0.03, "ωB97M-V": 0.26}, {"member": "acac", "note": "F* + Hacac → acac* + HF. acac is acetylacetonate. The whole face can rebuild to a lower form. The surfaces before and after are each in the lowest form that was found with the ligand on that atom, and not the path's own. In that form, 1 of the surface's own F has gone to a new site, and that state's energy includes this, on which the methods can differ much. Any moves count from a rebuilt surface, 0.21 eV below the prepared one in r²SCAN+rVV10, in which the Hf atom has 5 F and 1 O as neighbours. An O and an F beside that atom have traded sites. r²SCAN+rVV10 chose those forms, and in RPBE the path's own product is lower. Its own record lists a doubt.", "r²SCAN+rVV10": -0.43, "rev-vdW-DF2": -0.13, "RPBE": 1.25, "HSE06-D3(BJ)": -0.4, "ωB97M-V": -0.55}, {"member": "hfac", "note": "F* + Hhfac → hfac* + HF. hfac is hexafluoroacetylacetonate. The whole face can rebuild to a lower form. The surfaces before and after are each in the lowest form that was found with the ligand on that atom, and not the path's own. In that form, 1 of the surface's own O has changed site. That state's energy includes this, on which the methods can differ much. Any moves count from a rebuilt surface, 0.21 eV below the prepared one in r²SCAN+rVV10, in which the Hf atom has 5 F and 1 O as neighbours. An O and an F beside that atom have traded sites. r²SCAN+rVV10 chose those forms, and in rev-vdW-DF2 and RPBE the path's own product is lower. Its own record lists a doubt.", "r²SCAN+rVV10": -0.35, "rev-vdW-DF2": 0.02, "RPBE": 1.34, "HSE06-D3(BJ)": -0.19, "ωB97M-V": -0.5}], "agreement": {"margin": 0.03, "all methods but RPBE": {"on_each_member's_sign": {"agree": 1, "disagree": 1, "too_close_to_tell": 4}, "on_each_pair's_order": {"agree": 10, "disagree": 1, "too_close_to_tell": 4}}, "all methods": {"on_each_member's_sign": {"agree": 0, "disagree": 4, "too_close_to_tell": 2}, "on_each_pair's_order": {"agree": 1, "disagree": 12, "too_close_to_tell": 2}}, "rev-vdW-DF2 against r²SCAN+rVV10": {"on_each_member's_sign": {"agree": 4, "disagree": 0, "too_close_to_tell": 2}, "on_each_pair's_order": {"agree": 13, "disagree": 0, "too_close_to_tell": 2}, "mean_difference": 0.145, "mean_absolute_difference_as_percent_of_the_mean_size": 57.6, "mean_absolute_difference_in_changes_between_members_as_percent_of_their_mean_size": 55.6}, "HSE06-D3(BJ) against r²SCAN+rVV10": {"on_each_member's_sign": {"agree": 3, "disagree": 1, "too_close_to_tell": 2}, "on_each_pair's_order": {"agree": 11, "disagree": 1, "too_close_to_tell": 3}, "mean_difference": -0.065, "mean_absolute_difference_as_percent_of_the_mean_size": 63.6, "mean_absolute_difference_in_changes_between_members_as_percent_of_their_mean_size": 65.9}, "ωB97M-V against r²SCAN+rVV10": {"on_each_member's_sign": {"agree": 6, "disagree": 0}, "on_each_pair's_order": {"agree": 14, "disagree": 0, "too_close_to_tell": 1}, "mean_difference": -0.08, "mean_absolute_difference_as_percent_of_the_mean_size": 29.1, "mean_absolute_difference_in_changes_between_members_as_percent_of_their_mean_size": 19.5}, "RPBE against r²SCAN+rVV10": {"on_each_member's_sign": {"agree": 3, "disagree": 3}, "on_each_pair's_order": {"agree": 3, "disagree": 11, "too_close_to_tell": 1}, "mean_difference": 0.797, "mean_absolute_difference_as_percent_of_the_mean_size": 289.7, "mean_absolute_difference_in_changes_between_members_as_percent_of_their_mean_size": 247.2}}}]}